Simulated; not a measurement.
{"formula": "Sr3Ce2HfAs6", "space_group": "C2/m", "property": "relaxed structure and formation energy", "method": {"name": "r²SCAN+rVV10", "program": "dft", "known_error": "On compounds with a large volume per atom in our tests, it missed measured formation enthalpies by 0.06 eV per atom and volumes by 1.7% on average. Its competing phases and elements may have used any of our builds. Put on one zero, their energies agreed within 0.13 meV per atom in nine of ten, but about one magnetic run in fifty ended in another state."}, "notes": ["A learned potential took the relaxation's first steps, and DFT finished it. No distortion of lower symmetry was looked for, except any that an order of spins or orbitals brings, so the crystal may be unstable against one.", "The values with spin–orbit coupling rest on a further run, with no atom moved. All the others leave it out.", "The hull is built from a list of measured and predicted phases of these elements, in the same method. Most of those were relaxed by a learned potential and then loosely by DFT, which in a few left the potential's cell as it was.", "In our tests the cohesive energies of 22 transition metals missed by 0.4 eV per atom on average, and a compound carries its elements' errors in proportion.", "A label such as Sr1 counts that element's sites, in the structure's order.", "Our list of phases has no other structure of this formula, so none was compared.", "r²SCAN leaves the 4f electron of trivalent Ce at the Fermi level, which can make an insulator a metal. A partly filled 4f shell has several states in r²SCAN, and a calculation can end in one that is up to 0.1 eV per atom above the lowest."], "caution": "Some of these results are doubtful; see the notes after them.", "structure": {"cell": {"a": 7.278, "b": 12.61, "c": 7.464, "beta": 109.02}, "sites": [["Sr", "2a", 0, 0, 0], ["Sr", "4g", 0, 0.331, 0], ["Ce", "4h", 0, 0.1663, 0.5], ["Hf", "2d", 0, 0.5, 0.5], ["As", "4i", 0.2535, 0, 0.7174], ["As", "8j", 0.2319, 0.3402, 0.7166]], "relaxed_in": "r²SCAN+rVV10", "before_relaxation": {"source": "a calculated one from the Alexandria database", "space_group": "C2/m", "cell": {"a": 7.33, "b": 12.701, "c": 7.517, "beta": 109.03}, "sites": [["Sr", "2a", 0, 0, 0], ["Sr", "4g", 0, 0.331, 0], ["Ce", "4h", 0, 0.1662, 0.5], ["Hf", "2d", 0, 0.5, 0.5], ["As", "4i", 0.2534, 0, 0.7164], ["As", "8j", 0.2315, 0.3403, 0.7156]]}}, "values": {"formation_energy_eV_per_atom": -1.449, "energy_above_hull_meV_per_atom": 9, "cohesive_energy_eV_per_atom": 4.75, "band_gap_eV": 0.58, "gap_is_direct": false, "least_direct_gap_eV": 0.64, "density_g_per_cm3": 6.01, "volume_Å3_per_atom": 26.98, "magnetic_order": "none", "formation_energy_with_spin_orbit_eV_per_atom": -1.453, "band_gap_with_spin_orbit_eV": 0.53, "least_direct_gap_with_spin_orbit_eV": 0.57, "dimensions_of_bonding": 3, "is_polar": false, "nearest_neighbours_Å": {"Hf–As": 2.78, "Ce–As": 2.91, "Sr–As": 3.11}, "neighbours": {"Sr1": "6 As (4 at 3.11 and 2 at 3.22 Å) [SrAs₆ octahedron, angles 81 to 99°]", "Sr2": "6 As (2 at 3.11, 2 at 3.12 and 2 at 3.20 Å) [SrAs₆ octahedron, angles 80 to 97°]", "Ce": "6 As at 2.91 Å [CeAs₆ octahedron, angles 82 to 95°]", "Hf": "6 As at 2.78 Å [HfAs₆ octahedron]", "As1": "1 Hf at 2.78 Å, 2 Ce at 2.91 Å and 3 Sr (2 at 3.12 and 1 at 3.22 Å)", "As2": "1 Hf at 2.78 Å, 2 Ce at 2.91 Å and 3 Sr (2 at 3.11 and 1 at 3.20 Å)"}, "lowest_mixture_of_other_formulas": [{"formula": "SrCeAs2", "space_group": "R-3m", "share_of_atoms": 0.667, "formation_energy_eV_per_atom": -1.516, "structure_is_from": "Alexandria"}, {"formula": "SrHfAs2", "space_group": "R-3m", "share_of_atoms": 0.333, "formation_energy_eV_per_atom": -1.34, "structure_is_from": "Alexandria"}], "energy_above_that_mixture_meV_per_atom": 9}, "notes_on_the_results": {"notes": ["With a gap as narrow as this crystal's, r²SCAN+rVV10 can put the wrong valley lowest, as it does in Ge.", "Through its 6 As, each Sr shares edges with 6 Sr, 4 Ce and 2 Hf, and corners with 4 Ce and 2 Hf. Through its 6 As, Ce shares edges with 6 Sr, 3 Ce and 3 Hf, and corners with 6 Sr. Through its 6 As, Hf shares edges with 6 Sr and 6 Ce, and corners with 6 Sr.", "The formation energy is relative to fcc Sr (ferromagnetic in r²SCAN+rVV10, unlike the real metal; the moments lower that metal by about 8 meV per Sr atom), fcc Ce, hcp Hf and grey As.", "No moments survive from a start with parallel spins.", "The band gap is indirect, from Γ to a point near k = (0.68, 0, −0.36). The least direct gap lies at Γ. Here k is in the reciprocal axes of the conventional cell.", "At its size, the gap in r²SCAN+rVV10 is typically 20 to 40% too narrow, by our tests, and can be under half the real one.", "Its Ce comes out tetravalent, with no moment, which is doubtful in a compound without N, O, F or Cl: in our tests Ce was trivalent in all 30 such compounds that had a gap and a measured structure, though most of their formulas ask for that. So the real crystal, if it exists, may have moments on Ce, and then a narrower gap or none, whatever the method's usual error."]}, "run_times": {"relaxation_and_ground_state": ["The learned potential PET-MAD, first guess at the structure, which DFT may not use (12 atoms): 16 s on 4 vCPUs (AMD EPYC).", "r²SCAN+rVV10 single point, 2 runs (12 atoms): 22 s (30 k-points, spin-polarised) and 34 s (36 k-points) on 4 vCPUs (Intel Xeon).", "r²SCAN+rVV10 single point, 2 runs (12 atoms): 14 s (5×5×5 k-mesh) and 16 s (192 k-points) on 16 vCPUs (Intel Xeon).", "r²SCAN+rVV10 relaxation (12 atoms, 63 k-points, 4 steps): 15 s on 16 vCPUs (Intel Xeon).", "r²SCAN+rVV10 single point with band energies, 3 runs (12 atoms, 80 k-points): from 7 s (bands at 25 k-points) to 21 s (bands at 130 k-points) on 16 vCPUs, summing to 48 s.", "r²SCAN+rVV10+SOC single point with band energies (12 atoms, 36 k-points, bands at 12 k-points): 27 s on 16 vCPUs (Intel Xeon).", "Together these used 37 vCPU-minutes."]}}